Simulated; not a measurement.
{"formula": "Zr5IrZn4", "space_group": "P4/mmm", "property": "electric field gradients and quadrupole couplings", "method": {"name": "r²SCAN", "program": "dft", "known_error": "These runs use's own PAW data, which differ from the ground state's."}, "notes": ["The gradients are for atoms at rest. Vzz is the tensor's principal value of largest size. A coupling is the size of eQVzz/h, for the isotope's tabulated quadrupole moment Q (Stone, IAEA, INDC(NDS)-0833, 2021). A site's number counts its element's sites in the structure's order.", "Spin–orbit coupling is left out, which can move the gradients at and beside Ir. In our tests it moved some heavy elements' by next to nothing, and Bi's in Bi₂Se₃ by over half."], "structure": {"cell": {"a": 3.338, "c": 16.373}, "sites": [["Zr", "1a", 0, 0, 0], ["Zr", "2g", 0, 0, 0.2018], ["Zr", "2g", 0, 0, 0.4035], ["Ir", "1d", 0.5, 0.5, 0.5], ["Zn", "2h", 0.5, 0.5, 0.1004], ["Zn", "2h", 0.5, 0.5, 0.3016]], "relaxed_in": "r²SCAN", "starting_structure": "a calculated one from the Alexandria database"}, "values": {"sites": {"Zr1": {"Vzz_1e21_V_per_m2": -0.63, "asymmetry": 0.0, "isotope": "91Zr", "quadrupole_coupling_size_MHz": 2.69, "highest_NQR_line_MHz": 0.806}, "Zr2": {"Vzz_1e21_V_per_m2": -0.5, "asymmetry": 0.0, "isotope": "91Zr", "quadrupole_coupling_size_MHz": 2.12, "highest_NQR_line_MHz": 0.637}, "Zr3": {"Vzz_1e21_V_per_m2": 0.73, "asymmetry": 0.0, "isotope": "91Zr", "quadrupole_coupling_size_MHz": 3.12, "highest_NQR_line_MHz": 0.937}, "Ir": {"Vzz_1e21_V_per_m2": -18.2, "asymmetry": 0.0, "Vzz_axis": "along c", "isotope": "191Ir", "quadrupole_coupling_size_MHz": 359, "highest_NQR_line_MHz": 180}, "Zn1": {"Vzz_1e21_V_per_m2": 0.41, "asymmetry": 0.0, "isotope": "67Zn", "quadrupole_coupling_size_MHz": 1.2, "highest_NQR_line_MHz": 0.361}, "Zn2": {"Vzz_1e21_V_per_m2": 1.22, "asymmetry": 0.0, "isotope": "67Zn", "quadrupole_coupling_size_MHz": 3.61, "highest_NQR_line_MHz": 1.08}}}, "ground_state": {"method": "r²SCAN", "program": "dft", "energy_above_hull_meV_per_atom": 37, "magnetic_order": "none"}, "notes_on_the_results": {"notes": ["By Löwdin's projections in the DFT code, Ir's d orbitals hold 8.03 electrons, and dxy + dx²−y² − (dxz + dyz)/2 − dz² is +0.03, with z along the axis of Vzz. These counts move charge from anions to cations, so they compare only between sites with like neighbours, and to about 0.03 electron. A positive imbalance makes Vzz more positive, but uneven p orbitals, which aren't counted, often outweigh it.", "The gradient at Ir is less sure than the known error says.", "At Zr1, Zr2, Zr3, Zn1 and Zn2, a coarser mesh of k-points may change the gradient by up to a quarter, or by 0.04 × 10²¹ V/m² where it is small."]}, "run_times": {"this_property": ["r²SCAN single point with electric field gradients (10 atoms, 2,166 k-points): 57 s on 4 vCPUs (Intel Xeon).", "r²SCAN single point with electric field gradients on a coarser k-mesh as a check (10 atoms, 1,024 k-points): 57 s on 4 vCPUs (Intel Xeon).", "r²SCAN single point (10 atoms, 484 k-points): 34 s on 4 vCPUs (AMD EPYC).", "Together these used 9.9 vCPU-minutes."]}}